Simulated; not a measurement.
{"formula": "IrIn3", "space_group": "Pnma", "property": "vacancy", "of": {"defect": "In vacancy", "site": ["In", "8d", 0.1686, 0.5537, 0.8634], "charge": 0}, "method": {"name": "r²SCAN supercell, relaxed in a fixed cell", "program": "dft", "known_error": "In 25 pure metals the vacancy's energy was 0.3 eV from the measured one on average and up to 1.1 eV off; no alloy or metallic compound was checked, and of magnetic compounds only two oxides, whose O vacancies were 0.3 and 0.9 eV too high."}, "notes": ["It is in a supercell of 64 atoms that repeats every 11.2 Å.", "In the compound the chemical potential of In is at most its element's, and wherever it is lower, the vacancy costs less by as much.", "An element's sites are numbered in the order in which the structure lists them.", "The values leave out spin–orbit coupling."], "values": {"formation_energy_with_its_atom_put_in_its_element_eV": 1.12, "the_same_with_no_atom_moved_eV": 1.85, "element_as": "tetragonal In (space group I4/mmm)", "change_of_net_moment_muB": 0.0}, "structure": {"cell": {"a": 7.494, "b": 8.349, "c": 5.345}, "sites": [["Ir", "4c", 0.1281, 0.25, 0.0624], ["In", "4c", 0.4914, 0.25, 0.918], ["In", "8d", 0.1686, 0.5537, 0.8634]], "relaxed_in": "r²SCAN", "starting_structure": "a calculated one from the Materials Project"}, "ground_state": {"method": "r²SCAN", "program": "dft", "energy_above_hull_meV_per_atom": 0, "magnetic_order": "none"}, "notes_on_the_results": {"notes": ["Of the sites that DFT relaxed, the cheapest is In2.", "Relaxing moves the nearest atoms: 3 Ir by 0.09 to 0.20 Å outwards; 7 In by 0.09 to 0.31 Å inwards.", "A learned potential (PET-OMat) gave DFT its first guesses, and found no other low minimum by pushing the atoms around this vacancy. From the undistorted crystal, DFT reached the same energy. Also relaxed: In1, 0.01 eV higher (its largest move is Ir's 0.26 Å)."]}, "run_times": {"this_property": ["The learned potential PET-OMat, relaxations of a supercell with a vacancy (63 atoms, 2 defect positions): 30 s on 16 vCPUs (AMD EPYC).", "r²SCAN relaxation in a fixed cell, 4 runs (16 k-points): from 6.2 min (63 atoms, 4 steps) to 14 min (63 atoms, 6 steps) on 16 vCPUs (AMD EPYC), summing to 40 min.", "r²SCAN single point, 10 runs: from 14 s (16 atoms, 500 k-points) to 14 min (63 atoms, 5×5×5 k-mesh) on 16 vCPUs (AMD EPYC), summing to 65 min.", "r²SCAN single point (16 atoms, 64 k-points): 11 s on 4 vCPUs (AMD EPYC).", "r²SCAN single point (63 atoms, 5×5×5 k-mesh): 9.6 min on 32 vCPUs (AMD EPYC).", "Together these used 33 vCPU-hours.", "Its runs, timed or not, include those on the perfect crystal, but not any shared ones behind its element's energy."]}}